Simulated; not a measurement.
{"material": "amorphous SiO₂/largely crystalline HfO₂ with an oxide layer of 50% Ag and 50% Sn", "family": "dipole layers between amorphous silica and largely crystalline hafnia", "design": {"dopant": "Ag", "codopant": "Sn", "share": 50}, "added_cations_1e14_per_cm2": {"Ag": 3.63, "Sn": 3.63}, "method": "Learned potentials made this structure. NEP89 quenched the two films, and PET-MAD relaxed them, and then, with every mass set to 25 u, melted the middle of the stack at 5000 K, held it at 3200 K for 4.5 ps, cooled it to 1400 K in 9 ps and then to 100 K, and relaxed it. r²SCAN at 500 eV (PAW, Γ point, dipole correction) then relaxed it for up to 12 steps, towards 0.12 eV/Å. Atoms tagged 0 stayed where the potentials put them, and those tagged 2 moved as one body. The undoped stacks' and crystalline oxides' values were calculated beforehand in the DFT code, with the same PAW files. A threshold shift is the vacuum step of a blank, which is the same stack with a layer of HfO₂, less this stack's.", "check_against_measurements": "This method missed its check: for six elements, differences between mean shifts were 0.32 V off, where 0.25 was allowed and predicting no change gives 0.44. That supports a large change's direction, and not its size. The other quantities are unchecked. No measured shift was compared for Ag. No measured shift was compared for Sn.", "limits": "There is no silicon channel, gate metal or fixed charge, and the layer was put at the interface by hand. The potentials have no explicit long-range electrostatics. PET-MAD's energies favour large dipoles more than r²SCAN's do, so it probably exaggerates differences between layers. The slab's free faces can set its gap. The melt's height is fixed by an assumed volume for each oxide, which the added thickness mostly repeats.", "note": "This is one small glass. Its step scatters from glass to glass by 0.6 to 1.2 V, depending on the layer, so only the mean of many is a prediction. A state's shares are as the DFT code divides it among the atoms, and another division would give other shares.", "zero_of_the_shifts": "The blank only adds HfO₂ to HfO₂, which should shift nothing, yet its vacuum step lies 0.26 ± 0.05 V from that of the stack with no layer, for an unknown cause. So the zero of these shifts is unsure by about that much, and those from the blank were mostly more negative than the measured ones.", "threshold_shift_of_all_cells_V": {"mean": -0.548, "standard_error": 0.089, "cells": 108, "mean_from_the_stack_with_no_layer": -0.274}, "r2SCAN": {"vacuum_step_hafnia_less_silica_eV": -1.083, "slab_gap_eV": 2.717, "highest_filled_state_shares": {"Si": 0.0, "O": 0.41, "Hf": 0.03, "Sn": 0.0, "Ag": 0.56}, "lowest_empty_state_shares": {"Si": 0.05, "O": 0.56, "Hf": 0.04, "Sn": 0.18, "Ag": 0.17}, "threshold_shift_V": -0.712, "largest_force_left_eV_per_angstrom": 0.095, "dopants": {"Ag": {"effective_coordination_number": 4.03, "oxygen_bond_angstrom": 2.379, "share_of_its_oxygens_on_Si": 0.67, "share_of_its_oxygens_on_Hf": 0.44}, "Sn": {"effective_coordination_number": 5.1, "oxygen_bond_angstrom": 2.013, "share_of_its_oxygens_on_Si": 0.45, "share_of_its_oxygens_on_Hf": 0.6}}, "Si_O_Si_bridges": 41, "oxygens_on_one_Si": 14, "O_O_bonds": 0}, "structure_from_the_learned_potentials": {"cell_angstrom": [10.5, 10.5, 29.0], "elements": "Si O O Si O O Si O O O O O O O O O O O Si Si O Si O O O O Si Si O O Si O O Si Si O Si O Si Si O O O O Si Si O O O O O O O Si Si O O O Si Si Si O O Si O O O Si O O O Si O O O O Hf O O O O Hf O O O O Hf O O O O O O Hf O Hf O O Hf O O O O Hf Hf Hf Hf Hf O Hf Hf Hf Hf O Hf Hf Hf O Hf O O O O Hf O Hf O O O O O O O O O O Hf O O Hf O Hf O O Sn Sn Sn O Ag O Ag O O O O Sn O Ag O O O Ag", "tags": "001001101000110110010000100110111011001001111000011011011100100101110101111211211112112222121222212212221121211121221122111221112212122211222112111111111111111111", "positions_angstrom": [[9.808, 4.388, 6.111], [6.827, 3.411, 7.905], [7.106, 9.036, 14.13], [0.954, 9.727, 6.558], [6.502, 7.398, 5.562], [4.94, 6.862, 9.98], [2.98, 4.483, 9.266], [2.878, 5.903, 8.467], [8.528, 7.507, 9.92], [0.759, 0.532, 5.573], [5.803, 4.938, 6.114], [9.678, 7.114, 7.566], [7.657, 1.494, 14.677], [3.858, 1.37, 11.673], [9.866, 4.404, 7.726], [3.032, 8.381, 9.191], [1.095, 1.482, 10.967], [4.779, 7.23, 7.4], [6.358, 0.833, 6.546], [9.947, 1.616, 10.78], [8.28, 4.0, 5.717], [10.03, 7.358, 6.003], [0.396, 3.266, 5.618], [7.738, 0.859, 7.445], [6.059, 4.621, 10.379], [0.888, 8.255, 5.877], [6.811, 3.658, 6.308], [9.966, 7.075, 10.592], [2.362, 9.785, 11.26], [4.859, 0.7, 7.262], [10.459, 4.212, 9.227], [2.445, 7.18, 11.499], [5.906, 3.457, 15.359], [3.263, 0.778, 7.697], [5.824, 3.443, 9.24], [3.458, 4.755, 10.813], [3.914, 7.117, 8.743], [10.159, 9.804, 7.58], [5.506, 1.52, 11.632], [6.037, 6.415, 6.758], [4.265, 3.652, 8.724], [0.863, 2.002, 17.376], [5.939, 2.089, 10.156], [1.541, 3.795, 9.159], [4.874, 5.58, 11.002], [0.844, 1.93, 6.423], [7.196, 6.24, 7.916], [6.655, 10.052, 5.565], [10.175, 5.834, 5.436], [3.35, 6.021, 14.822], [10.341, 5.609, 10.048], [2.39, 1.992, 6.986], [0.529, 8.198, 10.11], [2.575, 0.822, 10.802], [7.415, 8.677, 5.96], [9.145, 1.432, 12.156], [9.71, 3.101, 10.131], [3.113, 0.928, 9.285], [9.21, 0.554, 8.092], [8.287, 7.394, 8.335], [1.08, 3.476, 16.745], [6.299, 2.237, 5.702], [8.869, 8.301, 5.315], [2.083, 8.393, 10.509], [10.222, 1.77, 7.623], [1.253, 7.86, 13.967], [6.403, 0.192, 11.984], [6.14, 2.128, 14.504], [7.6, 8.695, 7.602], [9.269, 0.557, 9.709], [2.43, 9.941, 7.226], [10.199, 7.983, 13.529], [9.562, 10.434, 16.573], [9.789, 9.532, 13.334], [2.644, 7.004, 17.879], [6.214, 9.038, 23.674], [4.334, 6.476, 19.518], [9.75, 0.079, 20.072], [2.715, 9.041, 23.675], [3.084, 9.322, 16.39], [2.432, 7.932, 19.972], [9.577, 9.539, 18.406], [9.734, 5.497, 20.025], [4.46, 6.635, 21.671], [2.607, 2.605, 19.308], [9.316, 7.349, 14.776], [4.458, 2.637, 23.247], [9.712, 6.599, 23.632], [0.962, 9.36, 21.862], [2.712, 3.786, 23.685], [4.2, 8.8, 13.713], [6.209, 1.344, 23.618], [10.182, 3.427, 15.857], [2.712, 10.475, 22.142], [0.954, 1.39, 21.662], [6.214, 10.476, 22.145], [4.458, 1.385, 21.662], [7.793, 8.575, 19.026], [9.713, 10.479, 22.148], [9.714, 9.043, 23.68], [6.465, 6.072, 15.207], [4.463, 9.358, 21.856], [7.962, 1.388, 21.666], [4.464, 7.891, 23.252], [1.026, 1.377, 19.42], [7.625, 1.938, 19.637], [0.959, 2.637, 23.252], [7.458, 7.629, 15.577], [6.207, 3.786, 23.675], [1.123, 6.436, 19.457], [8.153, 6.606, 19.413], [6.479, 4.753, 16.793], [7.965, 7.892, 23.253], [6.224, 0.345, 20.108], [6.21, 5.226, 22.151], [2.711, 5.227, 22.158], [2.939, 9.218, 18.489], [1.082, 10.094, 18.339], [0.963, 7.894, 23.257], [9.71, 1.347, 23.623], [4.696, 5.274, 17.675], [2.792, 0.174, 20.046], [10.128, 7.628, 18.639], [9.712, 5.229, 22.158], [7.965, 6.638, 21.67], [4.306, 1.696, 19.593], [7.717, 0.623, 18.08], [6.277, 5.828, 19.903], [7.963, 4.112, 21.865], [7.966, 9.36, 21.86], [2.76, 5.311, 20.055], [2.712, 6.598, 23.628], [1.14, 4.864, 17.67], [2.708, 1.344, 23.613], [0.961, 4.113, 21.87], [6.215, 6.596, 23.623], [9.155, 1.94, 16.941], [6.17, 8.907, 16.582], [4.457, 4.109, 21.86], [7.96, 2.64, 23.252], [9.709, 3.788, 23.684], [4.696, 9.682, 15.376], [9.554, 2.319, 18.962], [0.958, 6.64, 21.674], [6.218, 9.699, 18.455], [8.097, 0.099, 13.225], [2.94, 5.486, 16.659], [9.827, 7.091, 12.203], [0.974, 9.708, 15.652], [5.03, 1.028, 14.903], [9.728, 5.35, 15.242], [4.529, 0.32, 18.068], [4.877, 6.188, 12.493], [2.466, 3.667, 15.918], [7.736, 6.319, 17.419], [3.103, 7.245, 13.335], [7.703, 3.29, 17.41], [5.893, 8.39, 11.972], [5.922, 2.888, 19.495], [5.848, 2.529, 12.902], [4.84, 8.33, 18.972], [4.156, 4.118, 13.753]]}, "structure_after_r2SCAN": {"cell_angstrom": [10.5, 10.5, 29.0], "elements": "Si O O Si O O Si O O O O O O O O O O O Si Si O Si O O O O Si Si O O Si O O Si Si O Si O Si Si O O O O Si Si O O O O O O O Si Si O O O Si Si Si O O Si O O O Si O O O Si O O O O Hf O O O O Hf O O O O Hf O O O O O O Hf O Hf O O Hf O O O O Hf Hf Hf Hf Hf O Hf Hf Hf Hf O Hf Hf Hf O Hf O O O O Hf O Hf O O O O O O O O O O Hf O O Hf O Hf O O Sn Sn Sn O Ag O Ag O O O O Sn O Ag O O O Ag", "tags": "001001101000110110010000100110111011001001111000011011011100100101110101111211211112112222121222212212221121211121221122111221112212122211222112111111111111111111", "positions_angstrom": [[9.808, 4.388, 6.111], [6.827, 3.411, 7.905], [7.172, 9.023, 13.942], [0.954, 9.727, 6.558], [6.502, 7.398, 5.562], [4.944, 6.817, 9.962], [2.981, 4.48, 9.26], [2.878, 5.903, 8.467], [8.541, 7.502, 9.916], [0.759, 0.532, 5.573], [5.803, 4.938, 6.114], [9.678, 7.114, 7.566], [7.654, 1.544, 14.584], [3.868, 1.389, 11.656], [9.866, 4.404, 7.726], [3.067, 8.409, 9.161], [1.109, 1.496, 10.965], [4.779, 7.23, 7.4], [6.358, 0.833, 6.546], [9.964, 1.641, 10.765], [8.28, 4.0, 5.717], [10.03, 7.358, 6.003], [0.396, 3.266, 5.618], [7.738, 0.859, 7.445], [6.071, 4.582, 10.374], [0.888, 8.255, 5.877], [6.811, 3.658, 6.308], [10.003, 7.086, 10.552], [2.374, 9.786, 11.24], [4.859, 0.7, 7.262], [10.48, 4.221, 9.213], [2.459, 7.153, 11.388], [5.781, 3.458, 15.213], [3.263, 0.778, 7.697], [5.823, 3.433, 9.222], [3.458, 4.722, 10.812], [3.914, 7.117, 8.743], [10.159, 9.804, 7.58], [5.527, 1.514, 11.555], [6.037, 6.415, 6.758], [4.265, 3.652, 8.724], [0.852, 1.91, 17.028], [5.924, 2.043, 10.064], [1.552, 3.78, 9.129], [4.889, 5.539, 10.995], [0.844, 1.93, 6.423], [7.196, 6.24, 7.916], [6.655, 10.052, 5.565], [10.175, 5.834, 5.436], [3.03, 5.79, 14.508], [10.39, 5.626, 10.012], [2.39, 1.992, 6.986], [0.542, 8.227, 10.05], [2.582, 0.825, 10.796], [7.415, 8.677, 5.96], [9.154, 1.505, 12.14], [9.728, 3.12, 10.117], [3.116, 0.927, 9.28], [9.21, 0.554, 8.092], [8.287, 7.394, 8.335], [1.112, 3.375, 16.407], [6.299, 2.237, 5.702], [8.869, 8.301, 5.315], [2.095, 8.407, 10.462], [10.222, 1.77, 7.623], [1.343, 7.996, 13.788], [6.434, 0.201, 11.888], [6.126, 2.172, 14.347], [7.6, 8.695, 7.602], [9.28, 0.568, 9.71], [2.43, 9.941, 7.226], [10.277, 8.042, 13.425], [9.556, 10.411, 16.244], [9.816, 9.562, 13.14], [2.634, 6.962, 17.563], [6.233, 9.048, 23.346], [4.335, 6.483, 19.213], [9.743, 0.083, 19.744], [2.735, 9.051, 23.348], [3.098, 9.277, 16.118], [2.469, 7.9, 19.664], [9.586, 9.529, 18.086], [9.759, 5.48, 19.709], [4.48, 6.645, 21.344], [2.623, 2.578, 18.949], [9.429, 7.402, 14.693], [4.478, 2.648, 22.92], [9.731, 6.609, 23.305], [0.982, 9.37, 21.535], [2.732, 3.796, 23.358], [4.309, 8.719, 13.57], [6.229, 1.355, 23.291], [10.248, 3.36, 15.466], [2.732, 10.485, 21.815], [0.974, 1.4, 21.335], [6.234, 10.486, 21.818], [4.478, 1.395, 21.335], [7.811, 8.578, 18.752], [9.733, 10.489, 21.821], [9.733, 9.053, 23.353], [6.557, 5.996, 14.946], [4.483, 9.368, 21.529], [7.982, 1.399, 21.339], [4.483, 7.902, 22.925], [1.021, 1.37, 19.088], [7.672, 1.936, 19.298], [0.979, 2.647, 22.925], [7.514, 7.565, 15.366], [6.226, 3.796, 23.348], [1.13, 6.418, 19.146], [8.186, 6.619, 19.133], [6.497, 4.742, 16.572], [7.984, 7.902, 22.926], [6.235, 0.356, 19.784], [6.23, 5.236, 21.824], [2.73, 5.237, 21.831], [2.941, 9.199, 18.194], [1.081, 10.064, 18.052], [0.982, 7.904, 22.93], [9.73, 1.357, 23.296], [4.7, 5.288, 17.393], [2.837, 0.166, 19.713], [10.136, 7.624, 18.358], [9.732, 5.239, 21.832], [7.985, 6.648, 21.343], [4.332, 1.688, 19.246], [7.733, 0.61, 17.754], [6.301, 5.828, 19.579], [7.982, 4.122, 21.538], [7.986, 9.37, 21.533], [2.766, 5.296, 19.728], [2.732, 6.608, 23.301], [1.134, 4.78, 17.316], [2.728, 1.354, 23.286], [0.981, 4.123, 21.543], [6.235, 6.606, 23.296], [9.141, 1.914, 16.553], [6.202, 8.842, 16.328], [4.477, 4.119, 21.533], [7.98, 2.65, 22.925], [9.729, 3.798, 23.357], [4.738, 9.693, 15.195], [9.587, 2.32, 18.625], [0.978, 6.65, 21.347], [6.242, 9.684, 18.17], [8.119, 0.116, 13.124], [2.936, 5.388, 16.41], [9.887, 7.078, 12.158], [1.053, 9.888, 15.349], [5.036, 1.026, 14.641], [9.794, 5.335, 14.97], [4.576, 0.306, 17.703], [4.894, 6.138, 12.474], [2.573, 3.501, 15.707], [7.768, 6.322, 17.153], [3.147, 7.21, 13.211], [7.754, 3.289, 17.095], [6.046, 8.309, 11.892], [5.951, 2.879, 19.125], [5.902, 2.584, 12.751], [4.848, 8.335, 18.675], [3.779, 3.777, 13.54]]}, "run_times": ["melt and quench of 2 cells with the learned potential PET-MAD, 64 runs (162 atoms): 2,588 to 4,811 s each on 4 vCPUs (AMD EPYC, Intel Xeon).", "r²SCAN relaxation, 127 runs (162 atoms): 123 to 1,212 s each on 16 vCPUs (AMD EPYC, Intel Xeon).", "HSE06 single point, 3 runs (162 atoms): 427 to 565 s each on 16 vCPUs (AMD EPYC)."]}